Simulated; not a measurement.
{"formula": "CsAuI4O12", "space_group": "P-1", "property": "electric field gradients and quadrupole couplings", "method": {"name": "r²SCAN", "program": "dft", "known_error": "These runs use's own PAW data, which differ from the ground state's."}, "notes": ["The gradients are for atoms at rest. Vzz is the tensor's principal value of largest size. A coupling is the size of eQVzz/h, for the isotope's tabulated quadrupole moment Q (Stone, IAEA, INDC(NDS)-0833, 2021). A site's number counts its element's sites in the structure's order.", "Spin–orbit coupling is left out, which can move the gradients at and beside Au and I. In our tests it moved some heavy elements' by next to nothing, and Bi's in Bi₂Se₃ by over half.", "The remaining notes are on the crystal's structure and ground state.", "In our tests on compounds of Rh, Ir, Pd, Pt or Au with oxygen or a halogen, the gap in r²SCAN was typically 30 to 50% narrower than HSE06's, which may itself be too wide."], "caution": "Some of these results are doubtful; see the notes after them.", "structure": {"cell": {"a": 7.753, "b": 7.965, "c": 10.977, "alpha": 75.13, "beta": 72.15, "gamma": 84.69}, "sites": [["Cs", "2i", 0.0529, 0.1813, 0.1428], ["Au", "2i", 0.4301, 0.9513, 0.7886], ["I", "2i", 0.2426, 0.3471, 0.7488], ["I", "2i", 0.2314, 0.7932, 0.4667], ["I", "2i", 0.2857, 0.287, 0.4145], ["I", "2i", 0.3374, 0.661, 0.1008], ["O", "2i", 0.047, 0.4127, 0.8631], ["O", "2i", 0.0581, 0.3125, 0.3991], ["O", "2i", 0.1368, 0.3215, 0.6276], ["O", "2i", 0.1782, 0.9815, 0.5342], ["O", "2i", 0.2222, 0.1097, 0.845], ["O", "2i", 0.3008, 0.7591, 0.9342], ["O", "2i", 0.2933, 0.8493, 0.1666], ["O", "2i", 0.3086, 0.6532, 0.5971], ["O", "2i", 0.3444, 0.5143, 0.3404], ["O", "2i", 0.3632, 0.2126, 0.2526], ["O", "2i", 0.4194, 0.3533, 0.9442], ["O", "2i", 0.4817, 0.8569, 0.3724]], "relaxed_in": "r²SCAN", "starting_structure": "a measured one from the Crystallography Open Database"}, "values": {"sites": {"Cs": {"Vzz_1e21_V_per_m2": -4.62, "asymmetry": 0.57, "isotope": "133Cs", "quadrupole_coupling_size_MHz": 0.383, "highest_NQR_line_MHz": 0.079}, "Au": {"Vzz_1e21_V_per_m2": -3.94, "asymmetry": 0.63, "Vzz_axis": "at 31° to its shortest bond (to O)", "isotope": "197Au", "quadrupole_coupling_size_MHz": 52.1, "highest_NQR_line_MHz": 27.7}, "I1": {"Vzz_1e21_V_per_m2": -56.5, "asymmetry": 0.37, "isotope": "127I", "quadrupole_coupling_size_MHz": 940, "highest_NQR_line_MHz": 275}, "I2": {"Vzz_1e21_V_per_m2": -57.8, "asymmetry": 0.51, "isotope": "127I", "quadrupole_coupling_size_MHz": 961, "highest_NQR_line_MHz": 275}, "I3": {"Vzz_1e21_V_per_m2": -55.1, "asymmetry": 0.25, "isotope": "127I", "quadrupole_coupling_size_MHz": 916, "highest_NQR_line_MHz": 271}, "I4": {"Vzz_1e21_V_per_m2": -59.6, "asymmetry": 0.51, "isotope": "127I", "quadrupole_coupling_size_MHz": 992, "highest_NQR_line_MHz": 284}, "O1": {"Vzz_1e21_V_per_m2": 15.0, "asymmetry": 0.08, "isotope": "17O", "quadrupole_coupling_size_MHz": 9.27, "highest_NQR_line_MHz": 2.78}, "O2": {"Vzz_1e21_V_per_m2": 16.3, "asymmetry": 0.3, "isotope": "17O", "quadrupole_coupling_size_MHz": 10.1, "highest_NQR_line_MHz": 2.98}, "O3": {"Vzz_1e21_V_per_m2": 14.1, "asymmetry": 0.35, "isotope": "17O", "quadrupole_coupling_size_MHz": 8.74, "highest_NQR_line_MHz": 2.56}, "O4": {"Vzz_1e21_V_per_m2": 14.4, "asymmetry": 0.32, "isotope": "17O", "quadrupole_coupling_size_MHz": 8.92, "highest_NQR_line_MHz": 2.62}, "O5": {"Vzz_1e21_V_per_m2": -13.7, "asymmetry": 0.92, "isotope": "17O", "quadrupole_coupling_size_MHz": 8.48, "highest_NQR_line_MHz": 2.27}, "O6": {"Vzz_1e21_V_per_m2": 15.4, "asymmetry": 0.72, "isotope": "17O", "quadrupole_coupling_size_MHz": 9.56, "highest_NQR_line_MHz": 2.65}, "O7": {"Vzz_1e21_V_per_m2": 14.9, "asymmetry": 0.06, "isotope": "17O", "quadrupole_coupling_size_MHz": 9.22, "highest_NQR_line_MHz": 2.76}, "O8": {"Vzz_1e21_V_per_m2": 15.7, "asymmetry": 0.12, "isotope": "17O", "quadrupole_coupling_size_MHz": 9.74, "highest_NQR_line_MHz": 2.92}, "O9": {"Vzz_1e21_V_per_m2": 13.3, "asymmetry": 0.3, "isotope": "17O", "quadrupole_coupling_size_MHz": 8.23, "highest_NQR_line_MHz": 2.43}, "O10": {"Vzz_1e21_V_per_m2": 13.5, "asymmetry": 0.93, "isotope": "17O", "quadrupole_coupling_size_MHz": 8.33, "highest_NQR_line_MHz": 2.23}, "O11": {"Vzz_1e21_V_per_m2": 14.3, "asymmetry": 0.18, "isotope": "17O", "quadrupole_coupling_size_MHz": 8.88, "highest_NQR_line_MHz": 2.65}, "O12": {"Vzz_1e21_V_per_m2": 13.5, "asymmetry": 0.92, "isotope": "17O", "quadrupole_coupling_size_MHz": 8.36, "highest_NQR_line_MHz": 2.24}}}, "ground_state": {"method": "r²SCAN", "program": "dft", "energy_above_hull_meV_per_atom": 0, "magnetic_order": "none"}, "notes_on_the_results": {"notes": ["By Löwdin's projections in the DFT code, Au's d orbitals hold 8.97 electrons, and dxy + dx²−y² − (dxz + dyz)/2 − dz² is +0.33, with z along the axis of Vzz. These counts move charge from anions to cations, so they compare only between sites with like neighbours, and to about 0.03 electron. A positive imbalance makes Vzz more positive, but uneven p orbitals, which aren't counted, often outweigh it.", "The gradient at Au is less sure than the known error says. Those of linear gold(I) were 11 to 38% too small, and those of square-planar gold(III) up to 1.9 mm/s off, most of all where the measured one is near zero.", "Where the asymmetry is near 1, Vzz's sign and axis say little."]}, "run_times": {"this_property": ["r²SCAN single point with electric field gradients (36 atoms, 72 k-points): 70 s on 4 vCPUs (Intel Xeon).", "r²SCAN single point (36 atoms, 72 k-points): 53 s on 16 vCPUs (AMD EPYC).", "Together these used 19 vCPU-minutes."]}}